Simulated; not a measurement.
{"formula": "BaLaCo4As4", "space_group": "P4/mmm", "property": "electric field gradients and quadrupole couplings", "method": {"name": "r²SCAN", "program": "dft", "known_error": "In our tests on 74 crystals, none a known magnet or with a U, 83 quadrupole couplings lay typically 10% from the measured ones, but small ones can be far off, and in four salts with nearly degenerate d orbitals Fe's Mössbauer splittings were mostly 1.6 to 3 times too large."}, "notes": ["The gradients are for atoms at rest. Vzz is the tensor's principal value of largest size. A coupling is the size of eQVzz/h, for the isotope's tabulated quadrupole moment Q (Stone, IAEA, INDC(NDS)-0833, 2021). A site's number counts its element's sites in the structure's order.", "The gradients are those of the magnetic state, whose order, uneven filling of the orbitals or slight distortion can give a site a gradient or an asymmetry that the structure's symmetry forbids. Where it makes a site's atoms differ, the largest is given. An NQR line leaves out the hyperfine field of that order, which would split it.", "The remaining notes are on the crystal's structure and ground state.", "r²SCAN puts the magnetic metals Cr, Fe and Co too low in energy beside many of their compounds, so one that has been made can seem unstable, most of all where that element is among its competing phases.", "r²SCAN can give a metal moments that are too large, or that the real one lacks, and can choose the wrong order."], "caution": "Some of these results are doubtful; see the notes after them.", "structure": {"cell": {"a": 4.05, "c": 11.341}, "sites": [["Ba", "1a", 0, 0, 0], ["La", "1d", 0.5, 0.5, 0.5], ["Co", "4i", 0, 0.5, 0.2693], ["As", "2g", 0, 0, 0.3682], ["As", "2h", 0.5, 0.5, 0.168]], "relaxed_in": "r²SCAN", "starting_structure": "a calculated one, made by putting other elements into a structure from the Materials Project or the Crystallography Open Database and relaxing it with the learned potential PET-OMat"}, "values": {"sites": {"Ba": {"Vzz_1e21_V_per_m2": -7.52, "asymmetry": 0.0, "isotope": "137Ba", "quadrupole_coupling_size_MHz": 42.9, "highest_NQR_line_MHz": 21.5}, "La": {"Vzz_1e21_V_per_m2": -2.18, "asymmetry": 0.0, "isotope": "139La", "quadrupole_coupling_size_MHz": 10.8, "highest_NQR_line_MHz": 2.32}, "Co": {"Vzz_1e21_V_per_m2": -2.1, "asymmetry": 0.32, "isotope": "59Co", "quadrupole_coupling_size_MHz": 21.4, "highest_NQR_line_MHz": 4.53}, "As1": {"Vzz_1e21_V_per_m2": 11.0, "asymmetry": 0.0, "Vzz_axis": "along c", "isotope": "75As", "quadrupole_coupling_size_MHz": 82.4, "highest_NQR_line_MHz": 41.2}, "As2": {"Vzz_1e21_V_per_m2": 1.99, "asymmetry": 0.0, "Vzz_axis": "along c", "isotope": "75As", "quadrupole_coupling_size_MHz": 14.9, "highest_NQR_line_MHz": 7.47}}}, "ground_state": {"method": "r²SCAN", "program": "dft", "energy_above_hull_meV_per_atom": 36, "magnetic_order": "antiferromagnetic", "kind_of_order_is_decided_in_this_method": false}, "notes_on_the_results": {"notes": ["By Löwdin's projections, As1's p orbital along the axis of Vzz holds 1.16 electrons, and the two across it 1.29 each on average; As2's p orbital along the axis of Vzz holds 1.27 electrons, and the two across it 1.29 each on average. These counts move charge from anions to cations, so they compare only between sites with like neighbours, and to about 0.03 electron. In our tests an imbalance of under 0.2 electron followed the gradient poorly.", "At Ba, La and Co, a coarser mesh of k-points may change the gradient by up to a quarter, or by 0.04 × 10²¹ V/m² where it is small.", "The remaining notes are on the crystal's structure and ground state.", "The magnetic order is undecided, since the lowest states are too close to rank with confidence."]}, "run_times": {"this_property": ["r²SCAN single point with electric field gradients, 2 runs (20 atoms, spin-polarised): 30 s (484 k-points) and 33 s (288 k-points) on 16 vCPUs (AMD EPYC).", "r²SCAN single point (20 atoms, 288 k-points, spin-polarised): 36 s on 16 vCPUs (AMD EPYC).", "Together these used 26 vCPU-minutes."]}}